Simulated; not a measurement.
{"material": "amorphous Si₇₅Y₁₇Al₈ oxynitride with 52% N", "family": "silicate glasses and oxynitrides", "design": {"base": "Si", "second": "Y", "second_percent": 17, "third": "Al", "third_percent": 8, "fourth": null, "fourth_percent": 0, "nitrogen": 52}, "nominal_atomic_percent": {"Al": 3.22, "N": 31.1, "O": 28.71, "Si": 30.14, "Y": 6.83}, "method": "One cell of this glass, which learned potentials quenched from the melt and DFT then relaxed. One cell's values scatter about the glass's. Springs kept the hot anions from pairing. So fast a quench leaves more disorder than a real glass has, and the composition may really crystallise or unmix. VASP then calculated the cells in r²SCAN+rVV10 at one k-point, without spin. A cell counts as relaxed if no force is over 0.15 eV/Å. A learned potential proposes how the ions follow a strain or a field, and directions in which it slides are pinned. That can leave one cell's modulus a fifth too high. The moduli are Voigt's averages, an upper bound. Neighbours are counted within 1.32 times the cation's usual distance to its three nearest anions, and their means are over the cations. The mean bond length averages each kind of bond's median. The formation energy is from the elements' crystals and molecules, whose runs had their own cutoff and k-meshes, with no correction. The electrons' responses are plain r²SCAN's. The spectrum is of independent electrons on a finer mesh, with the empty bands raised by HSE06's shift. Tauc's line is fitted where α is 30,000 to 200,000 per cm, and no gap is given where it ends well below the cells' lowest transitions. The index is at 633 nm, from ε∞ in a finite field, with that spectrum's dispersion.", "check_against_measurements": {"summary": "Against measurements on dense films and bulk glasses of oxides and oxynitrides, this method's mean error, and its root-mean-square error in a change, were: density 1% low and 5% (45 cases); Young's modulus 18% low and 21% (29 cases); index 1% high and 3% (34 cases); dielectric constant κ 3% low and 37% (76 cases); Tauc gap 13% low and 23% (31 cases, and 1 with no value). Over amorphous materials of all sorts, they were 1% high and 2% for 50 bond lengths, and 1% high and 13% for 53 coordination numbers. No formation energy or thermal conductivity was compared.", "properties": {"density": {"bar": "met", "least_change_taken_as_resolved": "12%"}, "Young's modulus": {"bar": "missed, with an error in a change of 21% (23% among films), against a bar of 11% and 64% for predicting no change", "least_change_taken_as_resolved": "26%"}, "refractive index": {"bar": "missed, with an error in a change of 4.1% among films, against a bar of 3.5% and 19% for predicting no change", "least_change_taken_as_resolved": "7%"}, "dielectric constant κ": {"bar": "missed, with an error in a change of 37% (45% among films), against a bar of 15% and 90% for predicting no change", "least_change_taken_as_resolved": "45%"}, "Tauc gap": {"bar": "missed, with an error in a change of 23%, against a bar of 9% and 39% for predicting no change", "least_change_taken_as_resolved": "26%"}, "mean bond length": {"bar": "missed, with an error in a change of 2.7% among films, against a bar of 2% and 22% for predicting no change", "least_change_taken_as_resolved": "4%"}, "mean coordination number": {"bar": "missed, with an error in a change of 13% (15% among films), against a bar of 10% and 69% for predicting no change", "least_change_taken_as_resolved": "17%"}}}, "atoms_in_the_cell": {"Al": 3, "N": 32, "O": 29, "Si": 31, "Y": 7}, "density_g_per_cm3": 3.275, "youngs_modulus_gpa": 151.001, "mean_coordination": 4.39, "mean_bond_length_angstrom": 1.881, "formation_energy_ev_per_atom": -2.075, "static_dielectric_constant": 8.584, "refractive_index": 1.874, "tauc_gap_ev": 4.736, "bulk_modulus_gpa": 111.544, "shear_modulus_gpa": 59.245, "electronic_dielectric_constant": 3.422, "hse06_gap_between_levels_at_gamma_ev": 4.236, "failures": [], "structure_from_the_learned_potential": {"cubic_cell_side_angstrom": 10.81, "positions_angstrom": {"Al": [[5.159, 9.784, 4.56], [0.582, 5.711, 5.394], [9.917, 1.851, 10.169]], "N": [[6.079, 0.577, 4.637], [3.174, 8.626, 1.577], [7.05, 5.707, 4.095], [5.168, 10.001, 2.612], [7.941, 8.474, 0.15], [8.47, 7.42, 2.713], [9.308, 4.411, 3.105], [1.421, 6.786, 0.007], [5.864, 7.356, 1.882], [3.354, 2.922, 7.999], [7.571, 4.962, 6.624], [1.382, 4.657, 9.451], [3.965, 7.935, 6.93], [9.212, 0.479, 0.395], [6.885, 1.657, 2.014], [5.676, 4.066, 8.487], [6.209, 6.718, 8.547], [1.028, 4.009, 1.617], [1.572, 7.286, 8.037], [9.392, 3.348, 0.373], [9.651, 1.98, 2.769], [8.295, 4.872, 9.131], [8.33, 10.126, 2.422], [3.558, 0.673, 10.535], [10.036, 5.854, 0.394], [1.021, 1.966, 9.653], [10.522, 8.743, 1.007], [7.513, 2.965, 4.675], [5.313, 3.403, 5.731], [3.752, 6.293, 9.388], [1.767, 9.88, 6.82], [4.368, 6.6, 4.235]], "O": [[1.382, 4.135, 4.89], [4.998, 10.417, 8.555], [10.163, 8.38, 6.765], [1.197, 9.993, 4.004], [2.831, 9.13, 9.233], [10.573, 5.812, 6.986], [1.666, 1.41, 5.251], [10.067, 6.451, 4.473], [7.41, 0.267, 9.073], [4.493, 1.717, 2.548], [4.105, 5.513, 6.793], [5.101, 4.201, 2.316], [2.007, 6.665, 5.338], [1.365, 0.885, 1.32], [5.118, 9.168, 10.721], [3.449, 5.864, 1.269], [0.799, 3.125, 7.232], [3.516, 10.339, 4.758], [9.123, 0.055, 6.825], [7.515, 8.857, 6.977], [10.058, 2.805, 5.356], [5.431, 2.986, 0.146], [10.047, 7.593, 9.205], [1.537, 6.762, 2.677], [7.457, 5.667, 0.726], [6.95, 1.643, 7.037], [8.997, 9.155, 4.744], [9.195, 2.015, 8.524], [6.471, 8.446, 4.266]], "Si": [[0.757, 5.015, 0.267], [1.976, 10.544, 5.372], [6.943, 5.208, 8.18], [6.764, 4.427, 5.275], [9.049, 2.965, 4.021], [9.055, 9.622, 0.83], [7.497, 7.275, 1.228], [4.615, 6.717, 8.044], [8.899, 9.302, 6.391], [8.729, 5.931, 3.617], [2.116, 6.256, 9.284], [10.73, 7.276, 7.765], [0.883, 2.75, 5.638], [10.558, 7.432, 10.768], [8.198, 0.905, 7.86], [4.857, 8.745, 1.498], [8.522, 1.007, 1.887], [3.571, 6.778, 5.684], [5.878, 6.873, 3.608], [2.445, 7.15, 1.375], [5.538, 2.771, 1.735], [2.511, 8.709, 7.662], [1.994, 1.172, 10.722], [6.385, 1.991, 5.521], [4.528, 3.888, 7.251], [8.74, 4.872, 10.707], [1.784, 3.139, 8.601], [10.208, 3.47, 1.901], [7.955, 8.91, 3.531], [5.81, 0.711, 2.94], [4.021, 10.051, 9.779]], "Y": [[2.816, 10.675, 2.51], [0.075, 8.296, 3.25], [5.19, 5.242, 10.787], [9.384, 3.991, 7.462], [6.787, 8.949, 9.0], [5.323, 1.795, 9.119], [2.948, 4.81, 3.066]]}}, "structure_relaxed_by_dft": {"cubic_cell_side_angstrom": 10.803, "positions_angstrom": {"Al": [[5.166, 9.765, 4.572], [0.584, 5.72, 5.379], [9.916, 1.844, 10.164]], "N": [[6.083, 0.566, 4.64], [3.166, 8.626, 1.578], [7.045, 5.7, 4.091], [5.157, 9.987, 2.625], [7.943, 8.446, 0.134], [8.463, 7.414, 2.704], [9.306, 4.405, 3.104], [1.412, 6.769, 0.004], [5.858, 7.353, 1.878], [3.352, 2.915, 7.999], [7.579, 4.96, 6.619], [1.37, 4.645, 9.432], [3.96, 7.944, 6.933], [9.204, 0.475, 0.387], [6.871, 1.652, 2.012], [5.67, 4.08, 8.479], [6.203, 6.724, 8.551], [1.028, 3.999, 1.612], [1.57, 7.296, 8.034], [9.379, 3.337, 0.378], [9.637, 1.967, 2.767], [8.292, 4.866, 9.126], [8.312, 10.108, 2.401], [3.554, 0.685, 10.551], [10.019, 5.843, 0.397], [1.016, 1.956, 9.648], [10.517, 8.74, 0.992], [7.511, 2.958, 4.67], [5.318, 3.4, 5.734], [3.743, 6.285, 9.377], [1.758, 9.918, 6.858], [4.355, 6.607, 4.227]], "O": [[1.385, 4.144, 4.881], [4.991, 10.431, 8.552], [10.167, 8.37, 6.737], [1.201, 9.98, 4.019], [2.839, 9.125, 9.25], [10.579, 5.802, 6.974], [1.687, 1.418, 5.218], [10.056, 6.453, 4.468], [7.437, 0.248, 9.07], [4.475, 1.716, 2.567], [4.105, 5.516, 6.782], [5.099, 4.206, 2.345], [1.998, 6.686, 5.34], [1.342, 0.856, 1.326], [5.125, 9.182, 10.722], [3.449, 5.865, 1.265], [0.806, 3.109, 7.219], [3.521, 10.3, 4.78], [9.136, 0.054, 6.813], [7.511, 8.856, 6.964], [10.057, 2.806, 5.349], [5.38, 2.988, 0.161], [10.027, 7.568, 9.186], [1.524, 6.761, 2.669], [7.443, 5.651, 0.726], [6.96, 1.639, 7.034], [8.988, 9.171, 4.731], [9.21, 2.013, 8.513], [6.467, 8.432, 4.261]], "Si": [[0.753, 5.007, 0.263], [1.983, 10.536, 5.387], [6.942, 5.217, 8.173], [6.767, 4.423, 5.274], [9.042, 2.958, 4.017], [9.043, 9.608, 0.812], [7.489, 7.26, 1.22], [4.609, 6.718, 8.038], [8.9, 9.295, 6.374], [8.723, 5.927, 3.61], [2.108, 6.249, 9.268], [10.727, 7.272, 7.749], [0.894, 2.748, 5.623], [10.535, 7.419, 10.755], [8.208, 0.902, 7.851], [4.849, 8.742, 1.501], [8.513, 0.996, 1.88], [3.566, 6.796, 5.679], [5.868, 6.855, 3.601], [2.439, 7.151, 1.365], [5.525, 2.773, 1.751], [2.508, 8.724, 7.674], [1.98, 1.158, 10.723], [6.387, 1.986, 5.513], [4.524, 3.883, 7.243], [8.73, 4.86, 10.703], [1.782, 3.124, 8.595], [10.204, 3.456, 1.903], [7.951, 8.898, 3.518], [5.802, 0.703, 2.944], [4.018, 10.062, 9.786]], "Y": [[2.816, 10.677, 2.526], [0.078, 8.299, 3.242], [5.183, 5.249, 10.774], [9.399, 3.993, 7.465], [6.774, 8.946, 8.988], [5.324, 1.809, 9.121], [2.944, 4.814, 3.059]]}}, "run_times": ["melt and quench on the learned potential PET-MAD-S 1.6 (with VASP's single points, to correct its pressure), 6 runs (97 to 102 atoms): 4,392 to 5,096 s each on 4 vCPUs (AMD EPYC, Intel Xeon).", "r²SCAN+rVV10 relaxation in VASP, 6 runs (97 to 102 atoms): 198 to 1,526 s each on 16 vCPUs (AMD EPYC).", "r²SCAN response to a field in VASP, 4 runs (97 to 102 atoms): 930 to 1,464 s each on 16 vCPUs (AMD EPYC, Intel Xeon).", "r²SCAN+rVV10 force constants in VASP, 4 runs (97 to 102 atoms): 438 to 733 s each on 16 vCPUs (AMD EPYC).", "r²SCAN+rVV10 elastic constants in VASP, 6 runs (97 to 102 atoms): 577 to 1,147 s each on 16 vCPUs (AMD EPYC, Intel Xeon).", "HSE06 levels in VASP, 4 runs (97 to 102 atoms): 152 to 263 s each on 16 vCPUs (AMD EPYC).", "r²SCAN optical spectrum in VASP, 4 runs (97 to 102 atoms): 474 to 1,944 s each on 16 vCPUs (AMD EPYC)."]}